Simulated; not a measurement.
{"formula": "Zr3CoRu2", "space_group": "P4/mmm", "property": "vacancy", "of": {"defect": "Co vacancy", "charge": 0}, "method": {"name": "r²SCAN supercell, relaxed in a fixed cell", "program": "dft", "known_error": "In 25 pure metals the vacancy's energy was 0.3 eV from the measured one on average and up to 1.1 eV off; no alloy or metallic compound was checked, and of magnetic compounds only two oxides, whose O vacancies were 0.3 and 0.9 eV too high."}, "notes": ["It is in a ferromagnetic supercell of 54 atoms that repeats every 9.7 Å.", "In the compound the chemical potential of Co is at most its element's, and wherever it is lower, the vacancy costs less by as much.", "The remaining notes are on the crystal's structure and ground state.", "r²SCAN puts the magnetic metals Cr, Fe and Co too low in energy beside many of their compounds, so one that has been made can seem unstable, most of all where that element is among its competing phases.", "r²SCAN can give a metal moments that are too large, or that the real one lacks, and can choose the wrong order."], "structure": {"cell": {"a": 3.239, "c": 9.767}, "sites": [["Zr", "1a", 0, 0, 0], ["Zr", "2g", 0, 0, 0.3362], ["Co", "1d", 0.5, 0.5, 0.5], ["Ru", "2h", 0.5, 0.5, 0.1673]], "relaxed_in": "r²SCAN", "starting_structure": "a calculated one from the Alexandria database"}, "values": {"formation_energy_with_its_atom_put_in_its_element_eV": 1.45, "the_same_with_no_atom_moved_eV": 1.53, "element_as": "ferromagnetic fcc Co (space group Fm-3m, lower in r²SCAN than its usual form)", "change_of_net_moment_muB": -2.2}, "ground_state": {"method": "r²SCAN", "program": "dft", "energy_above_hull_meV_per_atom": 9, "magnetic_order": "ferromagnetic"}, "notes_on_the_results": {"notes": ["Relaxing moves the nearest atoms: 8 Zr by 0.04 Å inwards; 4 Co by 0.03 Å outwards; 2 Ru by under 0.01 Å.", "A learned potential (PET-OMat) gave DFT its first guess, and found no other low minimum by pushing the atoms around this vacancy."]}, "run_times": {"this_property": ["The learned potential PET-OMat, relaxations of a supercell with a vacancy (53 atoms, 1 defect position): 28 s on 16 vCPUs (AMD EPYC).", "r²SCAN relaxation in a fixed cell, 2 runs (3×3×3 k-mesh, spin-polarised, 4 steps): 53 s (53 atoms) and 53 s (54 atoms) on 16 vCPUs (Intel Xeon).", "r²SCAN single point, 2 runs (6 atoms, spin-polarised): 13 s (243 k-points) and 63 s (1,350 k-points) on 4 vCPUs (Intel Xeon).", "r²SCAN single point, 2 runs (53 atoms, spin-polarised): 38 s (3×3×3 k-mesh) and 2.5 min (150 k-points) on 16 vCPUs (Intel Xeon).", "Together these used 91 vCPU-minutes.", "Its runs, timed or not, include those on the perfect crystal, but not any shared ones behind its element's energy."]}}